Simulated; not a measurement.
{"formula": "Y3Al5O12", "space_group": "Ia-3d", "property": "a dopant's or impurity's charge states, levels and formation energy", "of": {"defect": "interstitial Cu"}, "series": ["Guests between the atoms in Y3Al5O12 (Ia-3d)", "Cu between the atoms in different crystals"], "results": {"r²SCAN": {"method": {"name": "r²SCAN supercell at one k-point, searched from several starting structures in PBEsol, corrected for its size, and set against HSE06's band edges, with the energies of the states that are stable or nearly so from a larger supercell of 160 atoms", "program": "VASP 6.6.1 for the supercells and the alignment of the band edges, and our DFT code for the host's permittivities, gap in HSE06 and competing phases, with our own scripts for the search, the relaxations and the size correction", "known_error": "As it's run here, against 10 measured levels of interstitials (all in Si or Ge), this method was 0.08 eV off on average, or 7% of the gap (18% at worst), where guessing mid-gap is 27% off. Any that it didn't find in the gap (2) count as at its edge. That passed our mark. The tests of the method as it's run here weren't blind: the calculation, and our rules for which values count, were refined after results on those cases had been seen, though nothing was fitted to them. Formation energies were checked only for 8 interstitial 3d metals in Si, and were 0.43 eV (16%) from measured ones on average, and mostly too low.", "formation_energies": "They are VASP's, all lowered by 0.06 eV, which is our DFT code's difference from it on single points at a charge of +1, each with its own elements. That is because VASP's PAW files here are lighter."}, "values": {"host_band_gap_in_HSE06_eV": 6.25, "stable_charges": [3, 2, 1, 0], "further_charges_may_be_stable": true, "transition_levels": [{"charges": "+3/+2", "above_valence_band_eV": 0.69, "below_conduction_band_eV": 5.56}, {"charges": "+2/+1", "above_valence_band_eV": 2.0, "below_conduction_band_eV": 4.25}, {"charges": "+1/0", "rests_on": "the carrier's orbital in the distorted cell without it, which avoids self-interaction", "above_valence_band_eV": 5.63, "below_conduction_band_eV": 0.62, "kind": "electron localised at the defect"}], "formation_energy_with_fermi_level_at_valence_band_top_eV": {"+3": -1.94, "+2": -1.25, "+1": 0.75, "0": 6.38, "-1": 12.81}, "formation_energy_with_fermi_level_in_mid_gap_eV": 3.88, "growth_for_these_energies": {"favours_the_defect": "most", "chemical_potentials_from_elements_at_0_K_eV": {"Cu": 0.0}, "in_equilibrium_with": ["elemental Cu"]}, "unpaired_electrons": {"+3": null, "+2": 1, "+1": 0, "0": 1}, "capture_of_a_carrier": {"charge_before": 2, "captures": "electron", "zero_phonon_line_eV": 4.25, "relaxation_energy_eV": 1.64, "mean_phonon_energy_meV": 56, "huang_rhys_factor": null, "classical_barrier_to_nonradiative_capture_eV": 1.05, "emission_peak_if_radiative_eV": 2.62, "emission_width_at_300_K_eV": 0.8}}, "bader_charges": {"method": "Bader's partition of r²SCAN's density in our DFT code, on VASP's structures and spins, in units of e. They are usually much smaller than formal charges.", "by_the_cell's_charge": {"+3": {"guest": 1.28, "nearest_neighbours": [{"element": "O", "count": 4, "mean_charge": -1.4, "in_the_perfect_crystal": -1.64}]}, "+2": {"guest": 1.07, "nearest_neighbours": [{"element": "O", "count": 4, "mean_charge": -1.5, "in_the_perfect_crystal": -1.64}]}, "+1": {"guest": 0.55, "nearest_neighbours": [{"element": "O", "count": 2, "mean_charge": -1.52, "in_the_perfect_crystal": -1.64}]}}}, "second_code": {"method": "Our DFT code repeated the stable states in r²SCAN as single points on VASP's structures and spins, with its own PAW files and its own energies of the elements. It then searched each for a lower electronic state, with the spin free and the atoms held. The structures, the band edges, any change in a larger supercell and any hydrogen-like estimate are taken from the first calculation, so those aren't checked. For a localised carrier only the closed shell at its structure was repeated, since its energy is taken from that.", "levels_above_valence_band": {"(+3/+2)": {"VASP_eV": 0.69, "dft_eV": 0.73, "difference_as_percent_of_the_gap": 0.6}, "(+2/+1)": {"VASP_eV": 2.0, "dft_eV": 2.07, "difference_as_percent_of_the_gap": 1.0}, "(+1/0)": {"VASP_eV": 5.63, "dft_eV": 5.69, "difference_as_percent_of_the_gap": 0.9}}, "formation_energy_from_the_elements_in_mid_gap": {"VASP_eV": 3.94, "dft_eV": 3.88, "difference_as_percent": -1.5}, "search_by_charge": {"+3": "It found no state more than 0.05 eV lower.", "+2": "It found no state more than 0.05 eV lower.", "+1": "It found no state more than 0.05 eV lower."}}, "g0w0": {"method": "Our DFT code ran G₀W₀ from r²SCAN, without spin–orbit coupling, on the host's own cell, with a k-mesh of 2×2×2, and on the defect's closed shells, with the supercell's 80 sites and one k-point. A closed shell's quasiparticle gives the level with the atoms held, and our own code corrects that for the cell's size, taking its charge as a point. VASP's energy of the relaxation that follows is added where an electron leaves, and subtracted where one arrives. A level that takes several electrons at once is the mean of its steps. These levels weren't converged in the cell's size or checked against measurements, and a d or f level can depend strongly on the functional from which G₀W₀ starts.", "host's_gap_eV": 7.38, "levels": {"(+2/+1)": {"r²SCAN's_level_as_percent_of_HSE06's_gap": 32, "G₀W₀'s_level_above_its_valence_band_eV": 2.39, "as_percent_of_its_gap": 32, "steps": [{"from_charge": 1, "to_charge": 2, "G₀W₀'s_level_with_the_atoms_held_eV": 1.08, "r²SCAN's_relaxation_energy_eV": 1.34, "change_in_a_larger_supercell_eV": -0.03}]}}}}, "HSE06": {"method": {"name": "HSE06 supercell at one k-point, with the atoms relaxed from where r²SCAN left them after a search in PBEsol, and also from where the other hybrid did, and corrected for its size, with r²SCAN's changes of energy in a larger supercell of 160 atoms", "program": "Our DFT code, after the semilocal runs in VASP 6.6.1, with our own scripts for the search, the relaxations and the size correction", "known_error": "As it's run here, against 9 measured levels of interstitials (all in Si or Ge), this method was 0.13 eV off on average, or 12% of the gap (28% at worst), where guessing mid-gap is 26% off. Any that it didn't find in the gap (2) count as at its edge. That missed our pass mark, since it lacked over a fifth of the levels. It gave no value for 1 more. The tests of the method as it's run here weren't blind: the calculation, and our rules for which values count, were refined after results on those cases had been seen, though nothing was fitted to them."}, "values": {"host_band_gap_eV": 6.28, "stable_charges": null, "transition_levels": [{"charges": "+3/+2", "above_valence_band_eV": 0.2, "below_conduction_band_eV": 6.08}, {"charges": "+2/+1", "above_valence_band_eV": 2.1, "below_conduction_band_eV": 4.19}, {"charges": "+1/-1", "above_valence_band_eV": null, "below_conduction_band_eV": null}], "capture_of_a_carrier": {"charge_before": 2, "captures": "electron", "zero_phonon_line_eV": 4.19, "relaxation_energy_eV": 1.66, "mean_phonon_energy_meV": 61, "huang_rhys_factor": null, "classical_barrier_to_nonradiative_capture_eV": 0.96, "emission_peak_if_radiative_eV": 2.52, "emission_width_at_300_K_eV": 0.83}}}, "DD-RSH-CAM": {"method": {"name": "DD-RSH-CAM supercell at one k-point, with the atoms relaxed from where r²SCAN left them after a search in PBEsol, and also from where the other hybrid did, and corrected for its size, with r²SCAN's changes of energy in a larger supercell of 160 atoms", "program": "Our DFT code, after the semilocal runs in VASP 6.6.1, with our own scripts for the search, the relaxations and the size correction", "known_error": "As it's run here, against 9 measured levels of interstitials (all in Si or Ge), this method was 0.23 eV off on average, or 20% of the gap (54% at worst), and mostly too high, where guessing mid-gap is 26% off. Any that it didn't find in the gap (2) count as at its edge. That missed our pass mark, since it lacked over a fifth of the levels. It gave no value for 1 more. The tests of the method as it's run here weren't blind: the calculation, and our rules for which values count, were refined after results on those cases had been seen, though nothing was fitted to them."}, "values": {"host_band_gap_eV": 8.08, "stable_charges": [2, 1, -1], "further_charges_may_be_stable": true, "transition_levels": [{"charges": "+2/+1", "above_valence_band_eV": 4.3, "below_conduction_band_eV": 3.78}, {"charges": "+1/-1", "above_valence_band_eV": 7.54, "below_conduction_band_eV": 0.54}], "capture_of_a_carrier": {"charge_before": 1, "captures": "hole", "zero_phonon_line_eV": 4.3, "relaxation_energy_eV": 1.92, "mean_phonon_energy_meV": 56, "huang_rhys_factor": null, "classical_barrier_to_nonradiative_capture_eV": 0.73, "emission_peak_if_radiative_eV": 2.38, "emission_width_at_300_K_eV": 0.86}}}}, "agreement": "The functionals r²SCAN and DD-RSH-CAM agree that this defect can turn positive (a donor level), but not on whether it can also turn negative (an acceptor level): in r²SCAN it is stable at a charge of +3, +2, +1 and 0; in DD-RSH-CAM at +2, +1 and −1. A level counts here however deep it is, and needn't dope the crystal. In DD-RSH-CAM a state at a disputed charge isn't counted, so that difference may not be real. Further charges may be stable in each. The defect has no settled list of charges in HSE06. Of the levels that can be compared, (+2/+1) differs most: r²SCAN, HSE06 and DD-RSH-CAM put it 32%, 33% and 53% of the way up their gaps, and differ by 21% of the gap. Levels that aren't settled in HSE06 are left out of this comparison, and may differ more. These results aren't independent: the hybrids start from r²SCAN's structures and spins, or from each other's, and try no other charge, and r²SCAN takes HSE06's band edges.", "formation_energy_from_the_elements_in_mid_gap": {"about": "The guest comes from its element at 0 K, and any atom that it replaces returns to its own, so no compound limits their chemical potentials. The Fermi level is in the middle of HSE06's gap, and each method has its own lowest charge there. The elements have r²SCAN's structures and magnetic orders in each method, but for weak moments and moves worth under 0.05 eV, and any change that r²SCAN found in a larger supercell is added in each. Unless it's noted otherwise, the r²SCAN and rev-vdW-DF2 values are VASP's, shifted by our DFT code's difference from it on single points in r²SCAN. The HSE06 value comes from the same code and supercells as its levels, with no dispersion forces. The rev-vdW-DF2 value comes from single points in VASP on r²SCAN's structures and spins, at each charge within 0.5 eV of the lowest in r²SCAN. HSE06's and rev-vdW-DF2's formation energies haven't been checked against measurements.", "r²SCAN": {"program": "VASP, shifted towards our DFT code", "charge": 1, "energy_eV": 3.88}, "HSE06": {"program": "our DFT code", "charge": 1, "energy_eV": 3.7, "by_charge_with_fermi_level_at_valence_band_top_eV": {"+3": -1.75, "+2": -1.54, "+1": 0.56}}, "rev-vdW-DF2": {"program": "VASP, shifted towards our DFT code", "charge": 1, "energy_eV": 3.91}, "agreement": {"on_the_sign": "they agree", "spread_eV": 0.21, "spread_as_percent_of_the_mean_size": 5}}, "explaining_quantities": {"about": "These are for the first supercell, and the charges that came out stable, except those whose energy is only an estimate. Each functional relaxes from the last one's structure, and stops once it's predicted to gain under 8 meV more (16 in r²SCAN, after its first step), so distances may be a few hundredths of an Å off its own minimum, or still the last one's. One k-point can split bonds that should be equal, by as much as 6% for a soft centre in a narrow gap, and so a splitting of that size doesn't show a real distortion. A guest's move off its site may be false too. Orbitals are Kohn–Sham ones at the supercell's one k-point, which misses the band edges, and count from that functional's own valence-band top with no correction for the cell's charge, so they aren't transition levels. The nearest atoms needn't all be bonded.", "host_band_edges_on_r²SCAN's_structure_with_the_mean_potentials_aligned": {"r²SCAN": {"valence_band_top_eV": 0.0, "conduction_band_bottom_eV": 5.12}, "HSE06": {"valence_band_top_eV": -0.83, "conduction_band_bottom_eV": 5.42}}, "host_static_permittivity_in_r²SCAN_principal_values": [11.2, 11.2, 11.2], "r²SCAN": {"moments_and_shares": "within VASP's atomic spheres", "by_charge": {"+3": {"is_settled": false, "nearest_atoms_Å": {"O": [1.81, 1.9, 1.91, 1.99]}, "largest_move_of_a_host_atom_Å": 1.42, "the_cell's_moment_μB": 2, "moment_on_the_guest_μB": 0.85, "highest_filled_orbital": {"eV": -0.02, "percent_on_the_guest": 7}, "lowest_empty_orbital": {"eV": 0.71, "percent_on_the_guest": 47}}, "+2": {"nearest_atoms_Å": {"O": [1.8, 1.91, 2.0, 2.01]}, "largest_move_of_a_host_atom_Å": 1.44, "the_cell's_moment_μB": 1, "moment_on_the_guest_μB": 0.61, "highest_filled_orbital": {"eV": 0.53, "percent_on_the_guest": 53}, "lowest_empty_orbital": {"eV": 1.91, "percent_on_the_guest": 66}}, "+1": {"nearest_atoms_Å": {"O": [1.78, 1.78], "Al": [2.41, 2.41]}, "largest_move_of_a_host_atom_Å": 0.51, "the_cell's_moment_μB": 0, "highest_filled_orbital": {"eV": 1.38, "percent_on_the_guest": 67}, "lowest_empty_orbital": {"eV": 5.31, "percent_on_the_guest": 4}}, "0": {"nearest_atoms_Å": {"O": [1.88, 1.88], "Y": [2.46], "Al": [2.46]}, "largest_move_of_a_host_atom_Å": 0.58, "percent_of_the_trapped_carrier_on_the_guest": 32}}}, "HSE06": {"moments_and_shares": "Hirshfeld's and Voronoi's, in our DFT code", "by_charge": {"+3": {"is_settled": false, "nearest_atoms_Å": {"O": [1.8, 1.89, 1.9, 1.97]}, "largest_move_of_a_host_atom_Å": 1.41, "the_cell's_moment_μB": 2, "moment_on_the_guest_μB": 0.96, "highest_filled_orbital": {"eV": -0.08, "percent_on_the_guest": 1}, "lowest_empty_orbital": {"eV": 1.95, "percent_on_the_guest": 43}}, "+2": {"is_settled": false, "nearest_atoms_Å": {"O": [1.8, 1.9, 2.0, 2.01]}, "largest_move_of_a_host_atom_Å": 1.45, "the_cell's_moment_μB": 1, "moment_on_the_guest_μB": 0.71, "highest_filled_orbital": {"eV": 0.14, "percent_on_the_guest": 20}, "lowest_empty_orbital": {"eV": 3.83, "percent_on_the_guest": 67}}, "+1": {"is_settled": false, "nearest_atoms_Å": {"O": [1.78, 1.78], "Al": [2.41, 2.41]}, "largest_move_of_a_host_atom_Å": 0.52, "the_cell's_moment_μB": 0, "highest_filled_orbital": {"eV": 1.28, "percent_on_the_guest": 56}, "lowest_empty_orbital": {"eV": 6.5, "percent_on_the_guest": 3}}, "-1": {"is_settled": false, "nearest_atoms_Å": {"O": [2.0, 2.02, 2.25], "Al": [2.27, 2.29, 2.47]}, "largest_move_of_a_host_atom_Å": 0.8, "the_cell's_moment_μB": 0, "highest_filled_orbital": {"eV": 4.72, "percent_on_the_guest": 29}, "lowest_empty_orbital": {"eV": 6.62, "percent_on_the_guest": 1}}}}, "DD-RSH-CAM": {"moments_and_shares": "Hirshfeld's and Voronoi's, in our DFT code", "by_charge": {"+3": {"is_settled": false, "nearest_atoms_Å": {"O": [1.84, 1.9, 2.0, 2.1]}, "largest_move_of_a_host_atom_Å": 1.46, "the_cell's_moment_μB": 2, "moment_on_the_guest_μB": 0.87, "highest_filled_orbital": {"eV": -0.13, "percent_on_the_guest": 1}, "lowest_empty_orbital": {"eV": 4.58, "percent_on_the_guest": 1}}, "+2": {"nearest_atoms_Å": {"O": [1.82, 1.91, 2.0, 2.02]}, "largest_move_of_a_host_atom_Å": 1.46, "the_cell's_moment_μB": 1, "moment_on_the_guest_μB": 0.86, "highest_filled_orbital": {"eV": 0.02, "percent_on_the_guest": 2}, "lowest_empty_orbital": {"eV": 8.04, "percent_on_the_guest": 44}}, "+1": {"nearest_atoms_Å": {"O": [1.78, 1.78], "Al": [2.41, 2.42]}, "largest_move_of_a_host_atom_Å": 0.54, "the_cell's_moment_μB": 0, "highest_filled_orbital": {"eV": 1.3, "percent_on_the_guest": 52}, "lowest_empty_orbital": {"eV": 8.32, "percent_on_the_guest": 2}}, "-1": {"nearest_atoms_Å": {"O": [2.01, 2.04, 2.25], "Al": [2.27, 2.3, 2.5]}, "largest_move_of_a_host_atom_Å": 0.83, "the_cell's_moment_μB": 0, "highest_filled_orbital": {"eV": 5.5, "percent_on_the_guest": 30}, "lowest_empty_orbital": {"eV": 8.43, "percent_on_the_guest": 1}}}}}, "structure": {"host": {"relaxed_in": "r²SCAN", "relaxed_by": "our DFT code", "cell": {"a": 12.01}, "sites": [["Y", "24c", 0.125, 0, 0.25], ["Al", "16a", 0, 0, 0], ["Al", "24d", 0.375, 0, 0.25], ["O", "96h", 0.0307, 0.0504, 0.649]], "starting_structure": "a measured one from the Crystallography Open Database"}, "defect_in_r²SCAN": {"supercell_vectors_Å": [[6.005, 6.005, -6.005], [6.005, 6.005, 6.005], [6.005, -6.005, -6.005]], "the_16_nearest_atoms_from_the_guest_by_charge_Å": {"+3, not settled": [["O", 1.79, 0.12, -0.27], ["O", -0.6, 0.44, 1.75], ["O", -0.61, -1.72, 0.58], ["O", -0.42, 1.84, -0.65], ["O", 0.18, -0.22, -2.46], ["Al", -1.12, 0.9, -2.04], ["Al", 0.06, -1.26, 2.25], ["O", -2.24, -0.25, -1.31], ["Al", -1.06, 2.48, 1.11], ["Al", 2.07, -0.61, -2.0], ["Y", -2.69, -0.6, 1.07], ["O", 1.36, -2.34, -1.57], ["Y", -1.09, -2.15, -2.03], ["O", 1.77, -1.3, 2.31], ["Y", 2.05, 2.46, -0.43], ["O", 0.74, 2.96, 1.41]], "+2": [["O", 1.71, -0.02, -0.56], ["O", -0.84, 0.3, 1.69], ["O", -0.52, 1.74, -0.85], ["O", -0.7, -1.84, 0.38], ["Al", -0.07, -1.38, 2.04], ["Al", -1.16, 0.76, -2.23], ["Al", -1.19, 2.38, 0.91], ["O", 0.1, -0.33, -2.8], ["O", -2.34, -0.37, -1.55], ["Y", -2.76, -0.71, 0.83], ["O", 1.64, -1.41, 2.11], ["Al", 1.96, -0.7, -2.24], ["Y", 1.94, 2.3, -0.67], ["O", 0.62, 2.82, 1.21], ["O", 1.26, -2.47, -1.8], ["Y", -1.13, -2.22, -2.21]], "+1": [["O", -0.35, 1.11, 1.34], ["O", 0.35, -1.34, -1.11], ["Al", 1.65, -1.76, 0.08], ["Al", -1.65, -0.09, 1.75], ["O", 2.11, -0.4, 1.17], ["O", -2.11, -1.17, 0.4], ["Y", -0.01, 1.8, -1.8], ["Al", 1.52, 1.49, 1.64], ["O", 1.76, 2.02, -0.25], ["Al", -1.53, -1.64, -1.49], ["O", -1.76, 0.24, -2.03], ["O", 0.92, -2.83, 1.24], ["O", -0.92, -1.25, 2.83], ["O", -1.85, 2.67, -0.82], ["O", 1.85, 0.82, -2.68], ["Al", 2.97, 1.41, -1.42]], "0": [["O", -0.33, 0.98, 1.57], ["O", 0.31, -1.58, -0.97], ["Y", -0.01, 1.74, -1.73], ["Al", 1.61, -1.85, 0.21], ["Al", -1.62, -0.2, 1.85], ["O", 2.11, -0.51, 1.3], ["O", -2.13, -1.29, 0.51], ["Al", 1.52, 1.37, 1.74], ["Al", -1.53, -1.73, -1.37], ["O", 1.82, 2.01, -0.12], ["O", -1.83, 0.12, -2.0], ["O", 1.85, 0.72, -2.58], ["O", -1.87, 2.58, -0.72], ["O", 0.91, -2.94, 1.38], ["O", -0.93, -1.37, 2.94], ["Al", 2.95, 1.31, -1.3]]}}}, "notes": {"on all the methods": ["Charges from +3 to −1 were calculated, in a supercell of 80 atoms whose images lie 10.4 Å apart. There, at one mean-value k-point, away from Γ, VASP relaxed 79 defect structures with PBEsol, and then, with r²SCAN, the best at each charge that the defect held. A relaxation stops, often at its first step in the second functional, once it is predicted to gain under 4 meV more in the first or 8 meV in the second (16 after its first step), and that gain is counted. One that runs out of steps may have up to 50 meV left. The size correction (after Kumagai and Oba) uses a static permittivity of 11.2. Of the structures in PBEsol, 48 began from random places, at charges of +3, +2, +1 and −1, and five of these came to no usable end. Where PBEsol left other forms near the best there, the lowest few were relaxed in r²SCAN too. Last, four in PBEsol began from the best structure of a nearby charge. That stage, with its finds carried to nearby charges, lowered the first supercell's own state by 0.05 eV at +1.", "Only its likeliest places and some random ones were calculated, so a lower one may have been missed.", "A guest that takes a host atom's site, and leaves that atom between the others, can count as this defect too, but the search often misses such forms. The values aren't compared with those of the two as separate defects, which may cost less.", "Only the nearest neighbours are listed, so longer bonds may be left out.", "Every value leaves out spin–orbit coupling, which in r²SCAN hardly changes the host's gap.", "The host was relaxed with its symmetry kept. On a coarser k-mesh that both codes took, VASP's gap with the supercell's PAW files differs from our DFT code's in HSE06 by +0.012 eV (+0.2%).", "DD-RSH-CAM's share of exact exchange comes from the electronic permittivity in r²SCAN, and wasn't made self-consistent. Fitted to the screening in the random-phase approximation on r²SCAN's bands, its inverse range is 1.45 Å⁻¹.", "The search can still miss a lower structure. In 91 settled defects of a random sample, twelve further random starting structures at each charge that they held lowered the least energy at some Fermi level by over 0.1 eV in 11, in r²SCAN's first supercell. The median of those falls was 0.4 eV (17% of the gap), and the largest 1.9 eV. Counting unstable charges too, 27 of 424 states fell by over 0.1 eV. This record's values include no such further random structures.", "At a charge of +1, the stage with random starts replaced the search's earlier state, for a gain of under 0.5 eV. That earlier state didn't go on to any larger supercell or hybrid, where it could be the lower. ", "To scale any error here, 0.1 eV is 1.6% of this crystal's gap in HSE06. The tests and other runs of ours that the methods' notes cite mostly used earlier builds of the programs."], "on r²SCAN": ["Aligned by the mean electrostatic potential, HSE06's valence-band top lies 0.83 eV below r²SCAN's, and its conduction-band bottom 0.31 eV above r²SCAN's, whose gap is 5.12 eV with the supercell's settings. Unless it is said below, a deep level stays put while those edges move, so its depth changes by that edge's shift.", "With r²SCAN, VASP also relaxed the states that are stable or nearly so in a larger supercell, of 160 atoms whose images lie 12.0 Å apart, and corrected them likewise. That changed their energies by −0.03 eV at +3, −0.02 eV at +2, −0.05 eV at +1, −0.08 eV at 0 with the electron trapped and −0.07 eV at −1. The results include those changes, while the structures and the relaxation that follows a capture are the first cell's. Any other charge takes the change of the nearest one that was repeated without a trapped carrier. Counting from the valence-band top, the first cell alone gave (+3/+2) at 0.68 eV; (+2/+1) at 2.03 eV; (+1/0) at 5.67 eV.", "At the level (+1/0) the electron is localised on and around one Y (one with 6 O neighbours). Its energy is taken from the orbital that it fills, in the distorted cell with that orbital empty, since r²SCAN would spread it out, and moves with the conduction-band bottom from r²SCAN to HSE06. It isn't known whether the defect can turn negative, since no starting structure put a second electron into the first one's distortion.", "At a charge of +1, it has 2 O at 1.78 Å. At a charge of +2, with one unpaired electron and 62% of the atoms' spin on one Cu, it has 4 O at 1.80 to 2.01 Å, and one Al atom has moved 1.4 Å away from it. At a charge of +3, with two unpaired electrons and 45% of the atoms' spin on one Cu, it has 4 O at 1.81 to 1.99 Å, and one Al atom has moved 1.4 Å away from it. At a charge of 0 the defect has the localised electron. 40% of its orbital is on one Y, with 32% on one Cu nearby. The Y's 6 bonds to O, of 2.18 to 2.36 Å, lengthen by between 0.01 and 0.10 Å.", "At a charge of −1 it or the atoms near it can rearrange, but the best such structure that was found misses being stable by 0.17 eV where it comes nearest: it has 3 O at 2.01 to 2.25 Å and 3 Al at 2.28 to 2.45 Å, and one O atom has moved 0.8 Å away from it.", "At a charge of +2 the defect can capture an electron from the conduction-band bottom, which frees 4.25 eV. The atoms then move, by 12.9 amu^½ Å in mass-weighted distance, and give 1.64 eV to phonons, so the emission peaks at 2.62 eV. Of that relaxation, 0.37 eV is the correction for the cell's size, mostly for the ions' polarisation beyond it. The motion and its forces are only those within the cell. By the forces that set off that motion, the phonons' mean energy is 56 meV. That makes the band 0.71 eV wide at half its height in the cold, and 0.80 eV at 300 K. The two states' parabolas cross 1.0 eV up, which is the classical barrier to capture without light. Any error in HSE06's gap passes into these energies. Stiff modes rule the phonons' mean energy, and far softer ones the atoms' motion, so that Huang–Rhys factor can't be trusted. This isn't the light of a transition within Cu's own d or f shells, which wasn't calculated. The electron is taken from its band's edge, though by this method it first traps itself in this crystal, by perhaps 0.25 eV, which would lower the zero-phonon line by as much. In our tests of an earlier version of this method in GaN, emission peaks were 0.15 to 0.9 eV too low, or 4 to 26% of its gap.", "Where Cu has a partly filled d or f shell, its levels are less sure, since r²SCAN misplaces such a shell. The spin isn't settled, since in the first supercell, with no unpaired electrons the charge of +3 lies only about 0.11 eV higher than with two.", "By this method an electron also traps itself in the perfect crystal, by perhaps 0.25 eV, so no more than the rest of its depth binds it to the defect.", "With the Fermi level less than 0.65 eV above the valence-band top its energy is below zero, so it would form until it had pushed the Fermi level back.", "The size correction reaches 1.9 eV in the first supercell, so the energy at a charge of +3 is less sure. The level (+3/+2) lies inside r²SCAN's own valence band, and would leave the gap if it moved with that edge to HSE06's. By this method, the last hole at a charge of +3 is bound hardly more deeply, if at all, than one that traps itself in the perfect crystal, which gains 0.66 eV with its self-interaction avoided. So it may belong or pass to the host, and that charge may not be stable. HSE06 often makes so wide a gap too narrow, by a few tenths of an eV or, in the widest, by over 2 eV, so levels may lie further from one edge or both than is given, and one just inside the true gap may be missed. The edges' error also passes into the formation energies of charged states, and of those with a shallow or localised carrier.", "The chemical potentials rest on energies at 0 K in r²SCAN, by our DFT code, of the elements, the host and any competing phases, each relaxed within its symmetry and searched for lower magnetic states in small cells. Those phases were picked from lists of known and predicted crystals by earlier calculations and learned potentials' estimates, so one may have been missed. Unmeasured cells that seem to be only the host with a little of the guest weren't counted.", "No charge more positive than +3 was calculated, though it may reach one, so a level may be missing, and the formation energy too high."], "on HSE06": ["Our DFT code then relaxed the perfect cell and seven of the defect's structures in HSE06, on the same lattice. The perfect cell's atoms moved by up to 0.01 Å, which gained 0.02 eV, and the defect's structures were given the same moves beforehand. The valence-band top and the gap of 6.28 eV are HSE06's by our DFT code for the crystal's own cell, whose atoms were relaxed likewise, but on a k-mesh and with its symmetry kept. That widened the gap by 0.03 eV.", "At each structure's end our DFT code searched for a lower electronic state, with the net spin free. The atoms were held in that search, so it can miss a state that is lower only once they have moved. For the states that count it found none more than 0.03 eV lower.", "At a charge of +3 the defect was also relaxed from the structure and spin that it has in DD-RSH-CAM, which gave no clearly lower state that it holds tightly.", "With r²SCAN, VASP also relaxed the states that are stable or nearly so in a larger supercell, of 160 atoms whose images lie 12.0 Å apart, and corrected them likewise. That changed their energies by −0.03 eV at +3, −0.02 eV at +2, −0.05 eV at +1, −0.08 eV at 0 and −0.07 eV at −1. HSE06 wasn't run in that cell, and its energies at those charges are given the same changes. Any other charge takes the change of the nearest one that was repeated without a trapped carrier. Where its own electron is spread and not trapped, that state takes the change of the one without it.", "As the Fermi level rises through the gap, the defect's charge seems to go from +3 to +2, then +1, then −1. (+3/+2) lies 0.20 eV above the valence-band top and 6.08 eV below the conduction-band bottom. (+2/+1) lies 2.10 eV above the valence-band top and 4.19 eV below the conduction-band bottom. (+1/−1) isn't settled: at a charge of 0, the study in r²SCAN, with self-interaction taken out, traps its electron, and the hybrid binds it less than that study does, and by under 0.6 eV if at all, starting from a structure from that study. Whatever that state's energy, the charges +1 and −1 cross 6.10 eV above the valence-band top and 0.18 eV below the conduction-band bottom, so the donor level is at least that deep. The charge of −1 may not be stable at all, since the state at a charge of 0 may lie lower.", "Counting from the valence-band top, the study from r²SCAN's energies, in HSE06's gap of 6.25 eV on r²SCAN's structure, has (+3/+2) at 0.69 eV; (+2/+1) at 2.00 eV; (+1/0) at 5.63 eV. That study's energy at a charge of 0 isn't plain r²SCAN's, whose self-interaction tends to spread a carrier. The trapped electron's energy is taken from its orbital, as calculated in the same structure without that carrier.", "At a charge of +1, it has 2 O at 1.78 Å. At a charge of +2, with one unpaired electron and 71% of the atoms' spin on one Cu, it has 4 O at 1.80 to 2.01 Å, and one Al atom has moved 1.4 Å away from it. At a charge of +3, with two unpaired electrons and 48% of the atoms' spin on one Cu, it has 4 O at 1.80 to 1.97 Å, and one Al atom has moved 1.4 Å away from it. At a charge of −1, it has 3 O at 2.00 to 2.25 Å and 2 Al at 2.27 to 2.29 Å, and one O atom has moved 0.8 Å away from it.", "The defect's own relaxation in HSE06 gained 0.03 eV at +3, 0.02 eV at +2, 0.01 eV at +1 and 0.02 eV at −1. With self-interaction taken out, the study in r²SCAN traps an electron 0.62 eV from the conduction-band bottom, at a charge of 0. Methods can differ by half an eV or more on such a carrier, even on one structure.", "At a charge of +2 the defect can capture an electron from the conduction-band bottom, which frees 4.19 eV. The atoms then move, by 12.9 amu^½ Å in mass-weighted distance, and give 1.66 eV to phonons, so the emission peaks at 2.52 eV. Of that relaxation, 0.39 eV is the correction for the cell's size, mostly for the ions' polarisation beyond it. The motion and its forces are only those within the cell. By the forces that set off that motion, the phonons' mean energy is 61 meV. That makes the band 0.75 eV wide at half its height in the cold, and 0.83 eV at 300 K. The two states' parabolas cross 0.96 eV up, which is the classical barrier to capture without light. Any error in HSE06's gap passes into these energies. Stiff modes rule the phonons' mean energy, and far softer ones the atoms' motion, so that Huang–Rhys factor can't be trusted. This isn't the light of a transition within Cu's own d or f shells, which wasn't calculated. This hybrid's light, as it's calculated here, wasn't checked against measurement.", "Where Cu has a partly filled d or f shell, its levels are less sure, since its starting structures and spins come from semilocal functionals, and a hybrid too can misplace such a shell. That near the valence-band top, and at so high a charge, (+3/+2) may not lie in the gap at all, given the error of the correction for the cell's size.", "These further numbers aren't settled. A state at a charge of 0 isn't counted, since a carrier is bound less than in r²SCAN with its self-interaction taken out. If it is counted, then by HSE06's own states, at +3, +2, +1, 0 and −1, the metastable (+1/0) lies 0.04 eV below the conduction-band bottom.", "No starting structure put a second electron into the first one's distortion, so a state with two may lie lower than any here, which would deepen its level or add one.", "In the study in r²SCAN, the last hole at a charge of +3 is bound hardly more deeply, if at all, than one that traps itself in the perfect crystal, which gains 0.66 eV with its self-interaction avoided. So it may belong or pass to the host, and that charge may not be stable. HSE06 often makes so wide a gap too narrow, by a few tenths of an eV or, in the widest, by over 2 eV, so levels may lie further from one edge or both than is given, and one just inside the true gap may be missed.", "The search can miss holes that are trapped on separate anions, and the hybrid was given a further start for them only where its notes say so, on one choice of atoms. So a state with several holes may lie lower than any here, by some tenths of an eV or more, which would move or add levels on the valence band's side."], "on DD-RSH-CAM": ["Our DFT code then relaxed the perfect cell and seven of the defect's structures in DD-RSH-CAM, on the same lattice. The perfect cell's atoms moved by up to 0.02 Å, which gained 0.08 eV, and the defect's structures were given the same moves beforehand. The valence-band top and the gap of 8.08 eV are DD-RSH-CAM's by our DFT code for the crystal's own cell, whose atoms were relaxed likewise, but on a k-mesh and with its symmetry kept. That widened the gap by 0.01 eV. DD-RSH-CAM's share of exact exchange falls from 100% at short range to 29% at long range, which is the inverse of the crystal's electronic permittivity, and is half way between at 0.3 Å.", "At a charge of +3 the last holes include some on the host's atoms, up to 3.9 Å from the guest. Their level of 1.38 eV is hardly deeper, if at all, than that of a hole in the perfect crystal, which we estimate at 1.41 eV. So that charge isn't counted. Whether a charge more positive than +2 is stable isn't known.", "At each structure's end our DFT code searched for a lower electronic state, with the net spin free. The atoms were held in that search, so it can miss a state that is lower only once they have moved. For the states that count it found none more than 0.03 eV lower.", "At a charge of +3 the defect was also relaxed from the structure and spin that it has in HSE06, which gave no clearly lower state that it holds tightly.", "With r²SCAN, VASP also relaxed the states that are stable or nearly so in a larger supercell, of 160 atoms whose images lie 12.0 Å apart, and corrected them likewise. That changed their energies by −0.03 eV at +3, −0.02 eV at +2, −0.05 eV at +1, −0.08 eV at 0 and −0.07 eV at −1. DD-RSH-CAM wasn't run in that cell, and its energies at those charges are given the same changes. Any other charge takes the change of the nearest one that was repeated without a trapped carrier. Where its own electron is spread and not trapped, that state takes the change of the one without it.", "As the Fermi level rises through the gap, the defect's charge seems to go from +3 to +2, then +1, then −1. (+3/+2) isn't settled, and came out 1.38 eV above the valence-band top and 6.70 eV below the conduction-band bottom. (+2/+1) lies 4.30 eV above the valence-band top and 3.78 eV below the conduction-band bottom. (+1/−1) lies 7.54 eV above the valence-band top and 0.54 eV below the conduction-band bottom. It takes more than one electron at once, but there the charge 0 lies 0.02 eV higher, so near that a negative U isn't shown.", "Counting from the valence-band top, the study from r²SCAN's energies, in HSE06's gap of 6.3 eV, has (+3/+2) at 0.69 eV; (+2/+1) at 2.00 eV; (+1/0) at 5.63 eV. That puts (+3/+2) 5.56 eV, (+2/+1) 4.25 eV and (+1/0) 0.62 eV below HSE06's conduction-band bottom. That study's energy at a charge of 0 isn't plain r²SCAN's, whose self-interaction tends to spread a carrier. The trapped electron's energy is taken from its orbital, as calculated in the same structure without that carrier.", "At a charge of +1, it has 2 O at 1.78 Å. At a charge of +2, with one unpaired electron and 86% of the atoms' spin on one Cu, it has 4 O at 1.82 to 2.02 Å, and one Al atom has moved 1.5 Å away from it. At a charge of +3, with two unpaired electrons and 83% of the atoms' spin on one Cu and one O, it has 4 O at 1.84 to 2.10 Å, and one Al atom has moved 1.5 Å away from it. At a charge of −1, it has 3 O at 2.01 to 2.25 Å and 2 Al at 2.28 Å, and one O atom has moved 0.8 Å away from it.", "The defect's own relaxation in DD-RSH-CAM gained 0.71 eV at +3, 0.09 eV at +2, 0.03 eV at +1, 0.03 eV at 0 and 0.06 eV at −1. With self-interaction taken out, the study in r²SCAN traps an electron 0.62 eV from the conduction-band bottom, at a charge of 0. Methods can differ by half an eV or more on such a carrier, even on one structure.", "At a charge of +1 the defect can capture a hole from the valence-band top, which frees 4.30 eV. The atoms then move, by 13.2 amu^½ Å in mass-weighted distance, and give 1.92 eV to phonons, so the emission peaks at 2.38 eV. Of that relaxation, 0.52 eV is the correction for the cell's size, mostly for the ions' polarisation beyond it. The motion and its forces are only those within the cell. By the forces that set off that motion, the phonons' mean energy is 56 meV. That makes the band 0.77 eV wide at half its height in the cold, and 0.86 eV at 300 K. The two states' parabolas cross 0.73 eV up, which is the classical barrier to capture without light. Any error in DD-RSH-CAM's gap passes into these energies. Stiff modes rule the phonons' mean energy, and far softer ones the atoms' motion, so that Huang–Rhys factor can't be trusted. This isn't the light of a transition within Cu's own d or f shells, which wasn't calculated. This hybrid's light, as it's calculated here, wasn't checked against measurement.", "Where Cu has a partly filled d or f shell, its levels are less sure, since its starting structures and spins come from semilocal functionals, and a hybrid too can misplace such a shell.", "No starting structure put a second electron into the first one's distortion, so a state with two may lie lower than any here, which would deepen its level or add one.", "In our tests on oxides of Zn, Cd or main-group metals, DD-RSH-CAM's gap was usually wider than the measured one, in nine of them by 0.7 eV on average. So this gap may be too wide, and levels may lie nearer one edge or both than is given.", "The search can miss holes that are trapped on separate anions, and the hybrid was given a further start for them only where its notes say so, on one choice of atoms. So a state with several holes may lie lower than any here, by some tenths of an eV or more, which would move or add levels on the valence band's side.", "No charge more positive than +3 was calculated, though it may reach one, so a level may be missing, and the formation energy too high."]}, "run_times": ["HSE06 single point, with a search for lower states, in our DFT code, 2 runs (80 to 81 atoms): 205 to 302 s each on 8 vCPUs (AMD EPYC, Intel Xeon).", "HSE06 relaxation, with a search for lower states, in our DFT code, 9 runs (80 to 81 atoms): 130 to 2,486 s each on 8 vCPUs (AMD EPYC, Intel Xeon).", "HSE06 band edges of the host in our DFT code (80 atoms): 66 s on 16 vCPUs (AMD EPYC).", "HSE06 relaxation of the host's own cell in our DFT code (80 atoms): 94 s on 8 vCPUs (AMD EPYC).", "HSE06 band edges of the host in our DFT code (80 atoms): 434 s on 8 vCPUs (Intel Xeon).", "DD-RSH-CAM single point, with a search for lower states, in our DFT code, 2 runs (80 to 81 atoms): 325 to 1,746 s each on 8 vCPUs (AMD EPYC, Intel Xeon).", "DD-RSH-CAM relaxation, with a search for lower states, in our DFT code, 9 runs (80 to 81 atoms): 237 to 14,438 s each on 8 vCPUs (AMD EPYC, Intel Xeon).", "DD-RSH-CAM band edges of the host in our DFT code (80 atoms): 80 s on 16 vCPUs (AMD EPYC).", "DD-RSH-CAM relaxation of the host's own cell in our DFT code (80 atoms): 570 s on 8 vCPUs (Intel Xeon).", "DD-RSH-CAM band edges of the host in our DFT code (80 atoms): 540 s on 8 vCPUs (Intel Xeon).", "HSE06 single point of a reference in our DFT code (1 atoms): 38 s on 8 vCPUs (AMD EPYC).", "r²SCAN single point, with a search for lower states, in our DFT code, 5 runs (80 to 81 atoms): 51 to 262 s each on 8 vCPUs (Intel Xeon).", "r²SCAN single point of a reference in our DFT code (1 atoms): 4 s on 8 vCPUs (AMD EPYC).", "G₀W₀ of the host in our DFT code (80 atoms): 156 s on 16 vCPUs (Intel Xeon).", "G₀W₀ of a doped supercell in our DFT code (81 atoms): 101 s on 16 vCPUs (Intel Xeon)."]}